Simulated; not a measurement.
{"formula": "Y4SiSe2S", "space_group": "P2/m", "property": "plasma frequency and Fermi velocity", "method": {"name": "r²SCAN", "program": "The DFT code and BoltzTraP2 26.3.1", "known_error": "In our tests on 28 metals, its plasma frequencies missed the measured ones by 13% in the median and were mostly too high, most of all in the magnets Fe and FeSn, at 1.7 and 2.6 times the measured."}, "notes": ["BoltzTraP2 interpolated the bands from 2194 irreducible k-points. The sums over the Fermi surface are at 300 K, without spin–orbit coupling. The plasma frequency is Drude's, unscreened. All electrons are taken to have one mean free path λ, which isn't calculated. Correlations that make electrons heavier are left out."], "structure": {"cell": {"a": 6.992, "b": 4.046, "c": 7.092, "beta": 109.23}, "sites": [["Y", "2m", 0.2522, 0, 0.7681], ["Y", "2n", 0.2417, 0.5, 0.2337], ["Si", "1a", 0, 0, 0], ["Se", "1f", 0, 0.5, 0.5], ["Se", "1g", 0.5, 0, 0.5], ["S", "1e", 0.5, 0.5, 0]], "relaxed_in": "r²SCAN", "starting_structure": "a calculated one from the Alexandria database"}, "values": {"plasma_frequency_eV": 4.01, "rms_fermi_velocity_1e5_m_per_s": 6.69, "resistivity_times_mean_free_path_1e-16_ohm_m2": 21.4, "lowest_plasma_frequency_eV": 3.57, "highest_plasma_frequency_eV": 4.44, "resistivity_times_mean_free_path_along_best_axis_1e-16_ohm_m2": 18.2, "resistivity_times_mean_free_path_along_worst_axis_1e-16_ohm_m2": 26.1}, "ground_state": {"method": "r²SCAN", "program": "dft", "energy_above_hull_meV_per_atom": 6, "magnetic_order": "none"}, "notes_on_the_results": {"notes": ["The plasma frequency is 4.44 eV at 7° from a, 3.99 along b and 3.57 at 7° from the normal to the ab plane, with a root mean square of 4.01. On their own k-mesh, these sums have 0.33 states per eV and atom at the Fermi level.", "The resistivity times λ is 18.2 × 10⁻¹⁶ Ω m² at 4° from a, 21.3 along b and 26.1 at 4° from the normal to the ab plane, with a harmonic mean of 21.4."]}, "run_times": {"this_property": ["r²SCAN single point with band energies, 7 runs (8 atoms, 240 k-points): from 11 s (bands at 113 k-points) to 35 s (bands at 2,194 k-points) on 16 vCPUs (AMD EPYC), summing to 1.8 min.", "BoltzTraP2, band interpolation and Boltzmann transport, 4 runs (8 atoms, 4 bands): from 3 s (113 irreducible k-points) to 25 s (2,194 irreducible k-points) on 4 vCPUs (AMD EPYC), summing to 37 s.", "Together these used 32 vCPU-minutes."]}}